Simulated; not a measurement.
{"formula": "Ag2ZrF7", "space_group": "C2/c", "property": "phonon spectrum", "method": {"name": "harmonic phonons by finite displacements in r²SCAN", "program": "Our DFT code for the forces and phonopy 4.13 for the interpolation, with our own scripts for the force constants and sums", "known_error": "In our tests of r²SCAN, 11 of 136 crystals with a measured structure had an imaginary mode, and in 7 crystals whose lowest mode was at 20i to 73i cm⁻¹, VASP's lay within 9 cm⁻¹ of it."}, "notes": ["The force constants are from frozen waves at 6 distinct wavevectors, on a superlattice that is at least 12 Å across.", "The LO–TO splitting is from Born charges and ε∞ found by perturbation theory in our DFT code with PBEsol+U, on the crystal as relaxed in PBEsol+U, with a U of 5 eV on Ag, so the longitudinal modes and the highest frequency are less sure than the rest.", "The optical frequencies at Γ are without the shift of the longitudinal modes.", "The zone's boundary is listed only where a wave doubles the cell.", "The dispersion's lines are in the reciprocal axes of the conventional cell, and run from Γ up to the wave that doubles the primitive cell. A point with * is interpolated, which is least sure for the lowest branches, and can make a real mode imaginary. At ζ = 0 the longitudinal modes have their shift for that direction. A mode with * that lies below the lowest calculated one may be the interpolation's own error.", "A negative frequency is an imaginary one.", "Wavevectors q are in the reciprocal axes of the conventional cell.", "The remaining notes are on the crystal's structure and ground state.", "r²SCAN can choose the wrong magnetic order, or give one to a crystal that really has none."], "caution": "Some of these results are doubtful; see the notes after them.", "structure": {"cell": {"a": 11.917, "b": 6.282, "c": 7.421, "beta": 120.16}, "sites": [["Ag", "8f", 0.1642, -0.004, 0.228], ["Zr", "4e", 0, 0.5062, 0.25], ["F", "4e", 0, 0.8852, 0.25], ["F", "8f", 0.076, 0.3576, 0.0548], ["F", "8f", 0.1218, 0.2631, 0.4207], ["F", "8f", 0.1845, 0.3681, 0.8259]], "relaxed_in": "r²SCAN", "starting_structure": "a calculated one from the Alexandria database"}, "values": {"has_imaginary_modes": true, "most_imaginary_frequency_cm-1": -24, "most_imaginary_at": "q = (1/2, 1/2, 0)", "highest_frequency_cm-1": 537, "optical_frequencies_at_gamma_cm-1": [40, 51, 54, 59, 63, 73, 78, 114, 124, 126, 130, 134, 138, 152, 153, 161, 170, 178, 180, 191, 193, 205, 206, 216, 234, 236, 239, 243, 267, 267, 275, 285, 293, 293, 311, 315, 321, 321, 339, 350, 350, 351, 355, 378, 379, 384, 387, 397, 400, 407, 414, 415, 417, 426, 445, 508, 530], "highest_longitudinal_frequency_at_gamma_cm-1": 537, "frequencies_at_zone_boundary_cm-1": {"q = (1/2, 1/2, 0)": [-24, 38, 44, 55, 60, 70, 77, 83, 86, 98, 108, 110, 111, 120, 126, 138, 150, 150, 154, 155, 175, 183, 192, 203, 207, 211, 217, 224, 238, 246, 248, 253, 264, 265, 275, 284, 292, 310, 313, 325, 327, 338, 341, 347, 347, 358, 369, 377, 395, 400, 406, 412, 416, 422, 426, 434, 439, 476, 505, 534], "q = (0, 0, 1/2)": [26, 26, 42, 42, 49, 49, 64, 64, 86, 86, 122, 122, 133, 133, 136, 136, 150, 150, 163, 163, 188, 188, 201, 201, 210, 210, 229, 229, 248, 248, 254, 254, 273, 273, 289, 289, 307, 307, 317, 317, 332, 332, 343, 343, 358, 358, 371, 371, 382, 382, 403, 403, 417, 417, 421, 421, 467, 467, 527, 527], "q = (1, 0, 0)": [31, 50, 51, 53, 61, 66, 82, 85, 88, 88, 103, 122, 122, 124, 142, 152, 155, 162, 162, 162, 173, 173, 185, 186, 188, 202, 205, 221, 239, 243, 256, 260, 260, 261, 272, 274, 292, 299, 306, 307, 326, 329, 330, 344, 348, 355, 372, 377, 378, 401, 414, 419, 421, 425, 428, 436, 442, 451, 501, 534], "q = (1/2, 1/2, 1/2)": [40, 48, 54, 55, 73, 77, 82, 89, 92, 96, 104, 106, 119, 121, 129, 136, 142, 146, 161, 166, 178, 181, 199, 200, 210, 210, 218, 219, 225, 247, 254, 260, 265, 272, 281, 289, 291, 304, 310, 314, 322, 332, 342, 342, 354, 358, 373, 378, 395, 403, 411, 416, 417, 425, 429, 430, 433, 447, 525, 526], "q = (1, 0, 1/2)": [49, 49, 52, 52, 60, 60, 84, 84, 99, 99, 105, 105, 129, 129, 142, 142, 157, 157, 170, 170, 178, 178, 193, 193, 196, 196, 208, 208, 241, 241, 255, 255, 267, 267, 276, 276, 292, 292, 304, 304, 315, 315, 341, 341, 360, 360, 365, 365, 395, 395, 413, 413, 422, 422, 428, 428, 445, 445, 527, 527]}, "dispersion_cm-1": {"(ζ, 0, 0)": {"ζ = 0": [0, 0, 0, 40, 51, 54, 59, 66, 73, 81, 114, 125, 126, 130, 134, 138, 152, 153, 162, 170, 178, 180, 192, 193, 205, 206, 216, 234, 236, 240, 243, 267, 267, 276, 285, 293, 293, 315, 317, 321, 321, 345, 350, 351, 355, 375, 378, 384, 387, 395, 397, 407, 414, 415, 416, 426, 445, 471, 508, 530], "ζ = 1/4*": [-3, 12, 30, 43, 55, 56, 61, 68, 76, 84, 111, 123, 124, 128, 133, 141, 153, 153, 162, 170, 174, 178, 189, 195, 205, 205, 214, 236, 240, 241, 244, 266, 267, 275, 283, 290, 291, 308, 311, 319, 328, 344, 345, 349, 354, 366, 367, 382, 394, 398, 404, 410, 415, 416, 419, 427, 446, 467, 507, 530], "ζ = 1/2*": [14, 29, 35, 56, 62, 62, 66, 76, 84, 91, 101, 118, 125, 129, 133, 146, 151, 154, 162, 166, 168, 176, 181, 197, 203, 203, 211, 237, 242, 247, 249, 266, 268, 271, 272, 276, 293, 303, 309, 315, 327, 328, 343, 345, 352, 355, 369, 380, 390, 400, 412, 416, 416, 421, 422, 431, 448, 457, 505, 531], "ζ = 1": [31, 50, 51, 53, 61, 66, 82, 85, 88, 88, 103, 122, 122, 124, 142, 152, 155, 162, 162, 162, 173, 173, 185, 186, 188, 202, 205, 221, 239, 243, 256, 260, 260, 261, 272, 274, 292, 299, 306, 307, 326, 329, 330, 344, 348, 355, 372, 377, 378, 401, 414, 419, 421, 425, 428, 436, 442, 451, 501, 534]}, "(0, ζ, 0)": {"ζ = 0": [0, 0, 0, 40, 51, 54, 59, 63, 73, 78, 114, 124, 126, 130, 134, 143, 152, 156, 161, 170, 178, 180, 191, 205, 206, 211, 216, 236, 239, 243, 244, 267, 274, 275, 285, 293, 294, 311, 315, 321, 322, 339, 350, 350, 355, 355, 378, 379, 384, 391, 400, 407, 414, 415, 417, 426, 445, 459, 508, 537], "ζ = 1/2*": [-26, 39, 42, 55, 60, 70, 73, 84, 89, 97, 99, 108, 111, 120, 123, 137, 143, 146, 154, 163, 182, 187, 197, 202, 205, 208, 217, 230, 237, 244, 245, 253, 266, 276, 277, 287, 291, 294, 306, 315, 332, 335, 336, 344, 350, 357, 365, 382, 394, 402, 410, 415, 418, 424, 433, 434, 442, 463, 507, 534], "ζ = 7/12*": [-28, 41, 44, 57, 62, 73, 76, 81, 82, 95, 102, 108, 115, 123, 124, 141, 146, 151, 152, 163, 181, 184, 193, 201, 202, 204, 215, 228, 236, 246, 248, 253, 261, 273, 279, 287, 293, 294, 304, 312, 331, 334, 337, 343, 351, 358, 366, 379, 392, 405, 411, 415, 420, 424, 433, 436, 443, 458, 506, 534], "ζ = 1": [31, 50, 51, 53, 61, 66, 82, 85, 88, 88, 103, 122, 122, 124, 142, 152, 155, 162, 162, 162, 173, 173, 185, 186, 188, 202, 205, 221, 239, 243, 256, 260, 260, 261, 272, 274, 292, 299, 306, 307, 326, 329, 330, 344, 348, 355, 372, 377, 378, 401, 414, 419, 421, 425, 428, 436, 442, 451, 501, 534]}, "(0, 0, ζ)": {"ζ = 0": [0, 0, 0, 40, 51, 54, 59, 73, 78, 84, 114, 124, 126, 130, 134, 138, 152, 153, 166, 170, 178, 180, 192, 193, 205, 216, 228, 234, 236, 243, 258, 267, 267, 284, 285, 293, 293, 312, 315, 321, 321, 339, 350, 351, 355, 364, 378, 381, 384, 387, 397, 407, 413, 414, 415, 426, 445, 489, 508, 530], "ζ = 1/4*": [11, 20, 39, 46, 50, 52, 52, 70, 81, 101, 104, 122, 126, 133, 134, 137, 149, 153, 155, 177, 185, 188, 197, 199, 202, 215, 223, 227, 242, 251, 260, 263, 263, 281, 286, 294, 300, 307, 310, 323, 328, 339, 340, 348, 355, 362, 374, 379, 381, 386, 395, 410, 413, 416, 416, 425, 454, 479, 518, 530], "ζ = 1/2": [26, 26, 42, 42, 49, 49, 64, 64, 86, 86, 122, 122, 133, 133, 136, 136, 150, 150, 163, 163, 188, 188, 201, 201, 210, 210, 229, 229, 248, 248, 254, 254, 273, 273, 289, 289, 307, 307, 317, 317, 332, 332, 343, 343, 358, 358, 371, 371, 382, 382, 403, 403, 417, 417, 421, 421, 467, 467, 527, 527]}}, "density_of_states": {"bin_width_cm-1": 40, "percent_of_modes": [2, 10, 9, 10, 8, 9, 10, 8, 10, 6, 11, 3, 1, 2], "percent_imaginary": 0.1}, "mean_frequency_cm-1": null, "zero_point_energy_meV_per_atom": null, "vibrational_entropy_J_per_K_mol_atoms": null, "isochoric_heat_capacity_J_per_K_mol_atoms": null}, "ground_state": {"method": "r²SCAN", "program": "our DFT code", "energy_above_hull_meV_per_atom": 16, "magnetic_order": "ferromagnetic", "kind_of_order_is_decided_in_this_method": false}, "notes_on_the_results": {"notes": ["There are imaginary modes at 1 of the 6 wavevectors that were calculated. The lowest calculated mode is 24i cm⁻¹ at q = (1/2, 1/2, 0). It has 56% of its kinetic energy on F and 35% on Zr, and moves the atoms mostly along c. F moves furthest. So the crystal would probably distort at 0 K, unless zero-point motion prevents it. Heat can make such a structure stable, which harmonic phonons can't show.", "The sums over the modes don't count as values, since they need every mode to be real. With every imaginary mode, which is 0.1% of all, taken as a real one of the same size, the sums over the zone give a mean frequency of 249 cm⁻¹, a zero-point energy of 46.4 meV per atom, and at 298 K an entropy of 27.0 and a heat capacity of 21.6 J/(K·mol of atoms). The lowest gap in the spectrum runs from 489 to 501 cm⁻¹.", "The forces are those of its calculated ferromagnetic order at 0 K.", "The remaining notes are on the crystal's structure and ground state.", "The magnetic order is undecided, since the lowest states are too close to rank with confidence.", "The gap depends on the order: in r²SCAN and on the same k-points, another state, with opposed spins and no net moment, has a gap that is 0.12 eV wider.", "Without a U, the gap in r²SCAN of a compound with moments on an open d shell can be several times too narrow."]}, "run_times": {"this_property": ["Our DFT code, r²SCAN single point, 140 runs (spin-polarised): from 24 s (20 atoms, 240 k-points) to 3.0 min (40 atoms, 120 k-points) on 16 vCPUs, summing to 4.5 h.", "Our DFT code, PBEsol+U single point, 4 runs (20 atoms, spin-polarised): from 7 s (3×3×3 k-mesh, light settings) to 16 s (36 k-points) on 4 vCPUs (AMD EPYC), summing to 45 s.", "Our DFT code, PBEsol+U single point, 2 runs (20 atoms, spin-polarised): 15 s (6×6×6 k-mesh) and 16 s (180 k-points) on 16 vCPUs (AMD EPYC).", "Our DFT code, PBEsol+U search for the lowest filling of the orbitals, 2 runs (20 atoms, 16 k-points, spin-polarised, light settings): 6 to 7 s each on 4 vCPUs (AMD EPYC).", "Our DFT code, PBEsol+U relaxation (20 atoms, 72 k-points, spin-polarised, 7 steps): 22 s on 16 vCPUs (AMD EPYC).", "Our DFT code, PBEsol+U single point with band energies, 2 runs (20 atoms, 180 k-points, spin-polarised): 15 s (bands at 10 k-points) and 32 s (bands at 157 k-points) on 16 vCPUs (AMD EPYC).", "Our DFT code, PBEsol+U DFPT permittivity and Born charges with their ground state (20 atoms, 180 k-points, further k-points of its own for the field's response, spin-polarised): 3.3 min on 16 vCPUs (AMD EPYC).", "phonopy, phonon spectrum and thermal properties from given force constants (20 atoms): 12 s on 4 vCPUs (AMD EPYC).", "phonopy, phonon density of states from given force constants (20 atoms): 6 s on 4 vCPUs (AMD EPYC).", "phonopy, phonon dispersion from given force constants (20 atoms): 2 s on 4 vCPUs (AMD EPYC).", "Together these used 73 vCPU-hours."]}}